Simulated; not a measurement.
{"formula": "CaFeGe2O6", "space_group": "C2/c", "property": "band gap and magnetic moments under pressure", "method": {"name": "r²SCAN+U (U = 2.5 eV on Fe), from cells of slightly less and more volume with the shape and atoms relaxed, at 0 K", "program": "dft", "known_error": "In our tests of r²SCAN on nine mostly stiff crystals without moments, the gap's dE/d ln V was on average 1.0 eV from the measured one and its dE/dP 7 meV per GPa, though a soft crystal's error per GPa can be many times that, and those tests say nothing of a magnet's slopes."}, "notes": ["The remaining notes are on the crystal's structure and ground state.", "In our tests on oxides, the gap in r²SCAN with a U missed measured ones by 0.5 eV on average, and was about as often too wide as too narrow.", "r²SCAN+U can choose the wrong magnetic order, or give one to a crystal that really has none."], "structure": {"cell": {"a": 10.187, "b": 9.055, "c": 5.433, "beta": 103.82}, "sites": [["Ca", "4e", 0, 0.1948, 0.25], ["Fe", "4e", 0, 0.588, 0.25], ["Ge", "8f", 0.2139, 0.0985, 0.7713], ["O", "8f", 0.1116, 0.4053, 0.142], ["O", "8f", 0.1324, 0.2581, 0.6521], ["O", "8f", 0.1427, 0.0332, 0.0232]], "relaxed_in": "r²SCAN+U (U = 2.5 eV on Fe)", "starting_structure": "a calculated one from the Materials Project"}, "values": {"gap_slope_with_pressure_meV_per_GPa": -9.8, "gap_slope_with_log_volume_eV": 1.04, "least_direct_gap_slope_with_log_volume_eV": 1.02, "log_moment_slope_with_log_volume": 0.02, "hydrostatic_bulk_modulus_GPa": 106}, "ground_state": {"method": "r²SCAN+U", "program": "dft", "energy_above_hull_meV_per_atom": 6, "band_gap_eV": 1.48, "magnetic_order": "antiferromagnetic"}, "notes_on_the_results": {"notes": ["With 2% less and more volume (steps of 0.02 in ln V), and the shape and atoms relaxed, in the same magnetic order, the pressure changes by +2.21 and −2.03 GPa, which is a bulk modulus of 106 GPa. Each 1% of volume changes a by 0.24%, b by 0.50% and c by 0.31%, and the angles too.", "The r²SCAN+U gap changes by −18 meV when squeezed and by +23 meV when stretched, so dE/d ln V is 1.04 eV and dE/dP is −9.8 meV per GPa.", "The gap stays direct, so the least direct gap has nearly the same slope.", "The integral of the spin density's size, which is 0.40 μB per atom, changes by −0.04% when squeezed and by +0.04% when stretched, so d ln m/d ln V is 0.02.", "The remaining notes are on the crystal's structure and ground state.", "The crystal's relaxation began in space group P-1 with 20 atoms in the primitive cell, and ended within 0.03 Å of the higher symmetry of space group C2/c."]}, "run_times": {"this_property": ["r²SCAN+U relaxation in a fixed cell, 11 runs (40 atoms, 84 k-points, spin-polarised): from 65 s (1 step) to 7.6 min (6 steps) on 16 vCPUs, summing to 40 min.", "r²SCAN+U single point with band energies, 3 runs (40 atoms, 84 k-points, bands at 49 k-points, spin-polarised): 43 s to 2.1 min each on 16 vCPUs, summing to 4.7 min.", "Together these used 12 vCPU-hours."]}}